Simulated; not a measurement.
{"material": "Zr3Rh5", "space_group": "Cmcm (63)", "method": "Plane-wave PAW DFT in our DFT code, on a perfect, fully ordered crystal, which may really be disordered, or stable only at another pressure or temperature. The main method, r²SCAN, relaxed it at 0 K within its space group, and searched its primitive cell for a lower electronic or magnetic state. Its Fermi surface is in r²SCAN, PBEsol, LAK (the meta-GGA of Lebeda, Aschebrock and Kümmel), HSE06 and r²SCAN with spin–orbit coupling, all from that structure and any moments, with no further search. Spin–orbit coupling is left out unless it's named. The interpolated bands were cut into sheets at a row of energies, for a thermal mean at 295 K, and Chambers's formula was summed over the electrons' semiclassical orbits on them, without magnetic breakdown. Except in any section on phonons, the scattering isn't calculated. Every state is assumed to have either the same mean free path λ or the same relaxation time, whose size then cancels from the weak-field Hall coefficient. In r²SCAN, PBEsol, LAK and r²SCAN with spin–orbit coupling the sheets are the program's coarser ones, since the run with the usual ones failed. The Hall tensors for assumed scattering in r²SCAN, PBEsol, LAK, HSE06 and r²SCAN with spin–orbit coupling, at 295 K, and any bands' parts of them, come instead from further runs, in which our own code summed the weak-field limit of Chambers's formula over the sheets' triangles, with no orbits. Those sheets were cut at the usual accuracy. In PBEsol that sum took a denser row of energies, since its terms change sharply with energy.", "definitions": "The Hall tensor R is that of E = (R B) × J, and is negative for electrons. Its mean is a third of its trace. The Hall density is 1/|eR|, from that mean, and counts the carriers only for a single round pocket. ρλ is the resistivity times an equal path, and its mean is that of the mean conductivity. The Hall mobility is the size of the mean R over the mean resistivity, so in an anisotropic metal it mixes directions. It's left out where the anisotropy is extreme, or puts it above the mobility for every choice of axes. The ballistic conductance is per area of the named plane. x lies along a, y in the plane of a and b, and z at right angles to both.", "tests": "Our tests, as shares of a Hall tensor's largest component (or of 0.5e-10 m³/C, if that is more), for assumed scattering: in the main method, finer meshes and sheets moved about 4,000 metals' tensors at 0 K by a median 0.3%, about one in 100 by over 10%, and the worst by 56%. Our own sum over the triangles stands in for the orbits where the usual sheets failed, where ρλ differs over tenfold between directions, or where the tensors at 0 and 295 K lie very far apart. In PBEsol, VASP with BoltzTraP2 repeated 131 cells of up to 8 atoms within a median 2.5% for equal paths and 5% for equal times, though a tenth were over about 20% off, and the worst 73%. The finer settings moved the mean transverse magnetoresistance at 100 T nm by a median 0.3% of itself and up to 20%, where it's over 0.001%. HSE06's k-mesh is twice as coarse as the others', and neither it nor the phonons' meshes were tested.", "lab_check": "Our Hall coefficients missed their lab check, which was fixed beforehand for equal paths. In 15 nonmagnetic compounds at room temperature, two of them silicides and none an aluminide, the main method's differed from the measured ones by a median 59%, with one sign wrong, and 5 of 14 elements' signs were wrong too. For equal times the compounds' differed by 57%, with no sign wrong. With the phonons' own scattering they differed by 39%, with no sign wrong, in the 14 that gave a value. Most of the measurements are of films or were read off figures, and three doubtful ones were left out. Other studies of three of our worst misses, which we looked for only afterwards, differ from those used by up to tenfold and lie nearer to ours, so these figures may overstate our errors up to twofold.", "series": ["The Rh–Zr system: Hall coefficients"], "doubts": ["Some of these results are doubtful; see the notes after them."], "with_the_phonons'_scattering": "Its phonons weren't calculated, so its stability is unchecked too.", "Hall_coefficient_at_295_K_for_assumed_scattering_1e-10_m3_C": {"r²SCAN": {"equal_mean_free_paths": {"field along a": -0.053, "field along b": 0.452, "field along c": 0.714, "mean": 0.371}, "equal_relaxation_times": {"field along a": 3.61, "field along b": 2.36, "field along c": 3.07, "mean": 3.01}}, "PBEsol": {"equal_mean_free_paths": {"field along a": 0.288, "field along b": 0.899, "field along c": 0.137, "mean": 0.441}, "equal_relaxation_times": {"field along a": 3.42, "field along b": 3.01, "field along c": 2.46, "mean": 2.96}}, "LAK": {"equal_mean_free_paths": {"field along a": -0.413, "field along b": 0.403, "field along c": 1.14, "mean": 0.377}, "equal_relaxation_times": {"field along a": 3.58, "field along b": 1.63, "field along c": 3.27, "mean": 2.83}}, "HSE06": {"equal_mean_free_paths": {"field along a": 0.766, "field along b": 0.133, "field along c": 2.74, "mean": 1.21}, "equal_relaxation_times": {"field along a": 4.96, "field along b": 1.07, "field along c": 4.14, "mean": 3.39}}, "r²SCAN with spin–orbit coupling": {"equal_mean_free_paths": {"field along a": 0.564, "field along b": -0.31, "field along c": 0.722, "mean": 0.325}, "equal_relaxation_times": {"field along a": 4.81, "field along b": 2.0, "field along c": 3.14, "mean": 3.32}}}, "its_mean_for_equal_paths": {"sign": "All 5 methods with a value have it positive, though they share that assumption.", "range_across_methods_1e-10_m3_C": 0.885, "as_percent_of_their_mean_size": 160.0}, "from_that_mean": {"r²SCAN": {"sign": "as of holes", "Hall_density_1e22_per_cm3": 16.8, "Hall_density_per_atom": 2.77, "Hall_mobility_for_each_nm_of_path_cm2_V_s": 0.146}, "PBEsol": {"sign": "as of holes", "Hall_density_1e22_per_cm3": 14.1, "Hall_density_per_atom": 2.33, "Hall_mobility_for_each_nm_of_path_cm2_V_s": 0.175}, "LAK": {"sign": "as of holes", "Hall_density_1e22_per_cm3": 16.6, "Hall_density_per_atom": 2.73, "Hall_mobility_for_each_nm_of_path_cm2_V_s": 0.149}, "HSE06": {"sign": "as of holes", "Hall_density_1e22_per_cm3": 5.14, "Hall_density_per_atom": 0.846, "Hall_mobility_for_each_nm_of_path_cm2_V_s": 0.455}, "r²SCAN with spin–orbit coupling": {"sign": "as of holes", "Hall_density_1e22_per_cm3": 19.2, "Hall_density_per_atom": 3.16, "Hall_mobility_for_each_nm_of_path_cm2_V_s": 0.126}}, "by_band_in_r²SCAN_for_equal_paths": {"about": "The bands near the Fermi level, upwards in energy, but for those with next to no part. Two that a screw axis sticks together on a face of the zone count as one.", "bands": [{"percent_of_the_conductivity": 0.0, "part_of_the_mean_Hall_coefficient_1e-10_m3_C": 0.018}, {"percent_of_the_conductivity": 16.5, "part_of_the_mean_Hall_coefficient_1e-10_m3_C": 3.29}, {"percent_of_the_conductivity": 80.9, "part_of_the_mean_Hall_coefficient_1e-10_m3_C": -1.82}, {"percent_of_the_conductivity": 2.5, "part_of_the_mean_Hall_coefficient_1e-10_m3_C": -1.11}]}, "magnetoresistance": {"about": "The rise of the resistivity in a field, in % and to no finer than 0.001, for equal paths. It depends only on the field times the path. A mean is over fields and currents along x, y and z. These values have no lab check.", "transverse_mean": {"r²SCAN": {"100 T nm": 1.8, "1000 T nm": 35.0}, "PBEsol": {"100 T nm": 1.8, "1000 T nm": 35.0}, "LAK": {"100 T nm": 1.7, "1000 T nm": 34.0}, "HSE06": {"100 T nm": 1.6, "1000 T nm": 30.0}, "r²SCAN with spin–orbit coupling": {"100 T nm": 2.3, "1000 T nm": 47.0}}, "longitudinal_mean": {"r²SCAN": {"100 T nm": 0.69, "1000 T nm": 17.0}, "PBEsol": {"100 T nm": 0.67, "1000 T nm": 16.0}, "LAK": {"100 T nm": 0.7, "1000 T nm": 18.0}, "HSE06": {"100 T nm": 0.7, "1000 T nm": 18.0}, "r²SCAN with spin–orbit coupling": {"100 T nm": 0.65, "1000 T nm": 15.0}}, "in_r²SCAN_at_100_T_nm": {"field along x": {"current along x": 0.52, "current along y": 1.5, "current along z": 2.9}, "field along y": {"current along x": 0.92, "current along y": 0.68, "current along z": 3.1}, "field along z": {"current along x": 0.78, "current along y": 1.5, "current along z": 0.88}}}, "Fermi_surface": {"r²SCAN": {"rho_lambda_1e-16_ohm_m2": {"along a": 22.5, "along b": 26.9, "along c": 27.4, "mean": 25.4}, "mean_speed_1e5_m_s": 3.93, "ballistic_conductance_1e15_S_m2": {"(001)": 0.271, "(100)": 0.308, "(010)": 0.283, "(110)": 0.296, "(101)": 0.306, "(011)": 0.281, "(111)": 0.299}}, "PBEsol": {"rho_lambda_1e-16_ohm_m2": {"along a": 22.3, "along b": 26.5, "along c": 27.4, "mean": 25.2}, "mean_speed_1e5_m_s": 3.72, "ballistic_conductance_1e15_S_m2": {"(001)": 0.272, "(100)": 0.309, "(010)": 0.285, "(110)": 0.3, "(101)": 0.308, "(011)": 0.284, "(111)": 0.302}}, "LAK": {"rho_lambda_1e-16_ohm_m2": {"along a": 22.4, "along b": 27.0, "along c": 27.1, "mean": 25.3}, "mean_speed_1e5_m_s": 3.91, "ballistic_conductance_1e15_S_m2": {"(001)": 0.274, "(100)": 0.311, "(010)": 0.285, "(110)": 0.295, "(101)": 0.308, "(011)": 0.283, "(111)": 0.299}}, "HSE06": {"rho_lambda_1e-16_ohm_m2": {"along a": 24.3, "along b": 27.5, "along c": 28.6, "mean": 26.7}, "mean_speed_1e5_m_s": 4.97, "ballistic_conductance_1e15_S_m2": {"(001)": 0.258, "(100)": 0.289, "(010)": 0.275, "(110)": 0.28, "(101)": 0.288, "(011)": 0.272, "(111)": 0.286}}, "r²SCAN with spin–orbit coupling": {"rho_lambda_1e-16_ohm_m2": {"along a": 22.4, "along b": 27.3, "along c": 29.1, "mean": 25.9}, "mean_speed_1e5_m_s": 3.83, "ballistic_conductance_1e15_S_m2": {"(001)": 0.259, "(100)": 0.307, "(010)": 0.279, "(110)": 0.293, "(101)": 0.3, "(011)": 0.273, "(111)": 0.293}}}, "at_0_K": {"Hall_coefficient_1e-10_m3_C": {"r²SCAN": {"equal_mean_free_paths": {"field along a": -4.11, "field along b": -0.356, "field along c": 0.574, "mean": -1.3}, "equal_relaxation_times": {"field along a": 2.11, "field along b": 1.97, "field along c": 3.5, "mean": 2.53}}}, "largest_change_of_a_component_with_finer_meshes_and_sheets_in_r²SCAN": {"equal_mean_free_paths": {"1e-10_m3_C": 0.016, "percent_of_the_largest_component": 0.4}, "equal_relaxation_times": {"1e-10_m3_C": 0.011, "percent_of_the_largest_component": 0.3}}}, "copper_calculated_likewise": {"Hall_coefficient_at_295_K_1e-10_m3_C": {"with_the_phonons'_scattering": {"r²SCAN": -0.399, "PBEsol": -0.389, "RPBE": -0.477}, "equal_mean_free_paths": {"r²SCAN": -0.357, "PBEsol": -0.358, "LAK": -0.35, "HSE06": -0.375}, "equal_relaxation_times": {"r²SCAN": -0.452, "PBEsol": -0.453, "LAK": -0.444, "HSE06": -0.472}}, "transverse_magnetoresistance_at_100_T_nm_percent": {"r²SCAN": 0.027, "PBEsol": 0.027, "LAK": 0.027, "HSE06": 0.028}}, "structure_in_r²SCAN": {"conventional_cell": {"lengths_A": [8.7186, 7.006, 8.62], "angles_deg": [90.0, 90.0, 90.0]}, "primitive_vectors_A": [[4.3593, -3.503, 0.0], [4.3593, 3.503, 0.0], [0.0, 0.0, 8.62]], "fractional_sites": [["Zr", 0.9352, 0.0648, 0.25], ["Zr", 0.0648, 0.9352, 0.75], ["Zr", 0.2928, 0.2928, 0.0], ["Zr", 0.7072, 0.7072, 0.5], ["Zr", 0.7072, 0.7072, 0.0], ["Zr", 0.2928, 0.2928, 0.5], ["Rh", 0.512, 0.488, 0.25], ["Rh", 0.488, 0.512, 0.75], ["Rh", 0.7887, 0.2113, 0.5263], ["Rh", 0.2113, 0.7887, 0.0263], ["Rh", 0.7887, 0.2113, 0.9737], ["Rh", 0.2113, 0.7887, 0.4737], ["Rh", 0.4766, 0.9941, 0.25], ["Rh", 0.5234, 0.0059, 0.75], ["Rh", 0.0059, 0.5234, 0.25], ["Rh", 0.9941, 0.4766, 0.75]]}, "notes_on_the_results": {"doubts": ["In HSE06 the program warned of a possible lower state, with a gap or unpaired spins, though true metals can get that warning too. None was searched for.", "For a field along at least one axis, the Hall coefficient's sign depends on the scattering.", "In r²SCAN its bands' parts of the mean Hall coefficient for equal paths nearly cancel, so unequal scattering could change even its sign.", "In r²SCAN, LAK and r²SCAN with spin–orbit coupling the Hall tensor's terms change sharply with energy, which our row of energies may not resolve, so at 295 K it may be 10% off or more."]}, "run_times": ["r²SCAN relaxation of the crystal, with a search for lower electronic states, in our DFT code (16 atoms): 397 s on 32 vCPUs (AMD EPYC 9755).", "r²SCAN Fermi sheets at 295 K, with their orbits in a magnetic field, in our DFT code, in which at least one calculation stopped for want of memory: 440 s on 16 vCPUs (Intel Xeon).", "r²SCAN Fermi sheets at 295 K, with their orbits in a magnetic field, in our DFT code (16 atoms): 54 s on 16 vCPUs (AMD EPYC).", "r²SCAN Fermi sheets at 0 K, with their orbits in a magnetic field, in our DFT code, 2 runs (16 atoms): 97 to 135 s each on 16 vCPUs (AMD EPYC, Intel Xeon).", "PBEsol Fermi sheets at 295 K, with their orbits in a magnetic field, in our DFT code, in which at least one calculation stopped for want of memory: 239 s on 16 vCPUs (AMD EPYC).", "PBEsol Fermi sheets at 295 K, with their orbits in a magnetic field, in our DFT code (16 atoms): 45 s on 16 vCPUs (AMD EPYC).", "LAK Fermi sheets at 295 K, with their orbits in a magnetic field, in our DFT code, in which at least one calculation stopped for want of memory: 230 s on 16 vCPUs (AMD EPYC).", "LAK Fermi sheets at 295 K, with their orbits in a magnetic field, in our DFT code (16 atoms): 103 s on 16 vCPUs (Intel Xeon).", "HSE06 Fermi sheets at 295 K, with their orbits in a magnetic field, in our DFT code (16 atoms): 445 s on 16 vCPUs (Intel Xeon).", "r²SCAN with spin–orbit coupling Fermi sheets at 295 K, with their orbits in a magnetic field, in our DFT code, in which at least one calculation stopped for want of memory: 739 s on 16 vCPUs (Intel Xeon).", "r²SCAN with spin–orbit coupling Fermi sheets at 295 K, with their orbits in a magnetic field, in our DFT code (16 atoms): 203 s on 16 vCPUs (AMD EPYC).", "r²SCAN Fermi sheets at 295 K, for the sum over their triangles, in our DFT code (16 atoms): 612 s on 16 vCPUs (Intel Xeon).", "PBEsol Fermi sheets at 295 K, for the sum over their triangles, in our DFT code, 2 runs (16 atoms): 275 to 779 s each on 16 vCPUs (AMD EPYC, Intel Xeon).", "LAK Fermi sheets at 295 K, for the sum over their triangles, in our DFT code (16 atoms): 763 s on 16 vCPUs (Intel Xeon).", "HSE06 Fermi sheets at 295 K, for the sum over their triangles, in our DFT code (16 atoms): 1,045 s on 16 vCPUs (Intel Xeon).", "r²SCAN with spin–orbit coupling Fermi sheets at 295 K, for the sum over their triangles, in our DFT code (16 atoms): 1,453 s on 16 vCPUs (AMD EPYC)."]}